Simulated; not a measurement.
{"formula": "Y2AgF7", "space_group": "R-3m", "property": "infrared spectrum", "method": {"name": "r²SCAN, from the harmonic vibrations at Γ and the Born charges", "program": "dft", "known_error": "In our tests of r²SCAN on 200 measured infrared and Raman lines of 41 crystals, half of the frequencies were within 1.6% and nine in ten within 7%, soft ones worst, but no intensity was compared with a measurement."}, "notes": ["By symmetry, the optical modes are 4A1g + 4Eg, seen in Raman spectra alone; and 5A2u + 5Eu, seen in infrared spectra alone.", "Only a few kinds of bond are examined in naming a mode's motion, so it may also stretch others.", "The lines are at their harmonic, transverse frequencies. Stability away from Γ wasn't calculated. Intensities are areas, averaged over directions and for a mole of the formula as it's written. A relative one has the largest as 100, and is null where symmetry forbids the line. Brackets give the direction of the field that is absorbed. Only the main shares of the kinetic energy are given.", "The remaining notes are on the crystal's structure and ground state.", "r²SCAN puts Cu's and Ag's filled d levels too high, so such a compound's gap is typically 1 to 2 eV too narrow, and can close."], "values": {"infrared_active_lines": 10, "strongest_line_cm-1": 264, "its_intensity_km_per_mol": 1144, "total_intensity_km_per_mol": 2967, "highest_polar_longitudinal_frequency_cm-1": 575, "lines": [{"frequency_cm-1": 44, "symmetry": "Eg", "relative_intensity": null, "raman_active": true, "kinetic_energy": "Y 71%, F 29%"}, {"frequency_cm-1": 60, "symmetry": "Eu (⊥ c)", "relative_intensity": 0, "raman_active": false, "kinetic_energy": "Ag 65%, Y 24%"}, {"frequency_cm-1": 106, "symmetry": "A2u (∥ c)", "relative_intensity": 4, "raman_active": false, "kinetic_energy": "Ag 72%, F 19%"}, {"frequency_cm-1": 137, "symmetry": "Eu (⊥ c)", "relative_intensity": 32, "raman_active": false, "kinetic_energy": "F 88%"}, {"frequency_cm-1": 140, "symmetry": "Eg", "relative_intensity": null, "raman_active": true, "kinetic_energy": "F 93%"}, {"frequency_cm-1": 142, "symmetry": "A1g", "relative_intensity": null, "raman_active": true, "kinetic_energy": "F 55%, Y 45%"}, {"frequency_cm-1": 165, "symmetry": "Eu (⊥ c)", "relative_intensity": 29, "raman_active": false, "kinetic_energy": "F 90%"}, {"frequency_cm-1": 220, "symmetry": "A1g", "relative_intensity": null, "raman_active": true, "kinetic_energy": "F 100%"}, {"frequency_cm-1": 221, "symmetry": "A2u (∥ c)", "relative_intensity": 0, "raman_active": false, "kinetic_energy": "F 100%"}, {"frequency_cm-1": 257, "symmetry": "A2u (∥ c)", "relative_intensity": 14, "raman_active": false, "kinetic_energy": "F 73%, Y 26%"}, {"frequency_cm-1": 262, "symmetry": "Eg", "relative_intensity": null, "raman_active": true, "kinetic_energy": "F 78%, Y 22%", "motion": "stretches Y–F"}, {"frequency_cm-1": 264, "symmetry": "Eu (⊥ c)", "relative_intensity": 100, "raman_active": false, "kinetic_energy": "F 79%, Y 21%", "motion": "stretches Y–F"}, {"frequency_cm-1": 303, "symmetry": "A1g", "relative_intensity": null, "raman_active": true, "kinetic_energy": "F 75%, Y 25%"}, {"frequency_cm-1": 365, "symmetry": "A2u (∥ c)", "relative_intensity": 66, "raman_active": false, "kinetic_energy": "F 79%, Y 21%", "motion": "stretches Y–F"}, {"frequency_cm-1": 425, "symmetry": "Eg", "relative_intensity": null, "raman_active": true, "kinetic_energy": "F 100%", "motion": "stretches Y–F"}, {"frequency_cm-1": 425, "symmetry": "Eu (⊥ c)", "relative_intensity": 0, "raman_active": false, "kinetic_energy": "F 100%", "motion": "stretches Y–F"}, {"frequency_cm-1": 486, "symmetry": "A1g", "relative_intensity": null, "raman_active": true, "kinetic_energy": "F 71%, Y 29%", "motion": "stretches Y–F"}, {"frequency_cm-1": 517, "symmetry": "A2u (∥ c)", "relative_intensity": 14, "raman_active": false, "kinetic_energy": "F 98%", "motion": "stretches Y–F"}]}, "structure": {"cell": {"a": 3.937, "c": 32.615}, "sites": [["Ag", "3a", 0, 0, 0], ["Y", "6c", 0, 0, 0.4331], ["F", "3b", 0, 0, 0.5], ["F", "6c", 0, 0, 0.0848], ["F", "6c", 0, 0, 0.2194], ["F", "6c", 0, 0, 0.3672]], "relaxed_in": "r²SCAN", "starting_structure": "a calculated one, made by putting other elements into a structure from the Materials Project or the Crystallography Open Database and relaxing it with the learned potential PET-OMat"}, "ground_state": {"method": "r²SCAN", "program": "dft", "energy_above_hull_meV_per_atom": 64, "magnetic_order": "none"}, "notes_on_the_results": {"notes": ["The Born charges, as means over directions and each element's atoms, are 1.35 for Ag, 3.79 for Y and −1.28 for F. A line's dipole needn't follow from the mean Born charges, since their principal values run from −2.61 to −0.72 for F."]}, "run_times": {"this_property": ["r²SCAN DFPT Γ-point phonons, permittivity and Born charges with their ground state (10 atoms, 100 k-points, further k-points of its own for the field's response): 21 s on 16 vCPUs (AMD EPYC)."]}}